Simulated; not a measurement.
{"formula": "Ti4GeSi7", "space_group": "I2_12_12_1", "property": "core-level shift in X-ray photoemission", "of": {"line": "Ge 3d", "reference": "germanium, in space group 227"}, "method": {"name": "r²SCAN without spin–orbit coupling, with a core electron lifted to the Fermi level on one atom in a supercell of 24 atoms, and the valence electrons relaxed (ΔSCF). Our own script subtracts the reference crystal's result", "program": "VASP 6.6.1, with our DFT code and pydefect 0.10.1 for a charged supercell's images", "known_error": "In our tests on 43 lines of metals it missed the measured shifts by 0.3 eV on average, and Pd's and Pt's in intermetallics were about 0.6 too high."}, "notes": ["The reference is counted from its valence band's top, so the shift is higher than it would be from its Fermi level, by up to its gap. The reference's hole is corrected for its periodic images, and that is subtracted with it.", "A positive shift is a higher binding energy than the reference's. The initial-state part is from the level's depth in the ground state, and the screening part is positive where the hole is screened less well than in the reference. Satellites, vibrations and surfaces are left out.", "The level's depth is from the crystal's own cell, and the screening part from two runs of the supercell with the same settings, with the hole and without. There the hole's atom is a species of its own, and the others may have softer PAW files.", "The reference was calculated at its measured structure."], "structure": {"cell": {"a": 8.28, "b": 8.553, "c": 9.618}, "sites": [["Ti", "4a", 0.2494, 0, 0.25], ["Ti", "4b", 0.25, 0.5006, 0], ["Ti", "4c", 0, 0.25, 0.3747], ["Ti", "4c", 0, 0.25, 0.8766], ["Ge", "4a", 0.5862, 0, 0.25], ["Si", "4a", 0.9164, 0, 0.25], ["Si", "8d", 0.0894, 0.0015, 0.0031], ["Si", "8d", 0.1624, 0.2509, 0.1257], ["Si", "8d", 0.1633, 0.2461, 0.6218]], "relaxed_in": "r²SCAN", "starting_structure": "an ordered model of a disordered alloy, made by putting other elements into a structure from the Materials Project or the Crystallography Open Database and relaxing it with the learned potential PET-OMat"}, "values": {"binding_energy_from_the_fermi_level_eV": 28.59, "binding_energy_shift_eV": -0.77, "initial_state_part_eV": -0.46, "screening_part_eV": -0.31, "counted_from": "the Fermi level", "reference_counted_from": "the valence band's top"}, "ground_state": {"method": "r²SCAN", "program": "our DFT code", "energy_above_hull_meV_per_atom": 45, "magnetic_order": "none"}, "run_times": {"this_property": ["Our DFT code, r²SCAN DFPT permittivity and Born charges with their ground state (2 atoms, 9×9×9 k-mesh, further k-points of its own for the field's response): 6 s on 4 vCPUs (AMD EPYC).", "pydefect, image-charge correction: 3 s on 4 vCPUs (AMD EPYC).", "Its runs, timed or not, include those on its reference."]}}